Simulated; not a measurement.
{"film": "amorphous Ga–Zn oxide (Ga:Zn = 1:5)", "defect": "one added F", "series": "Added F atoms in amorphous Ga–Zn oxide (Ga:Zn = 1:5), from site to site", "method": "Plane-wave PAW DFT in our DFT code, at the one k-point (¼, ¼, ¼) and at the film's own fixed lattice. r²SCAN found the structures, with the middle of a smooth cutoff at 330 eV in the searches and then at 540 eV. HSE06, DD-PBE0 and HISS are single points at those structures, at 510 eV. DD-PBE0 has 1/ε∞ = 0.288 of exact exchange, by the film's calculated ε∞, and HISS is a double range-separated hybrid. An even number of electrons was relaxed without spin, and then tested for a lower magnetic state in r²SCAN, but not in the hybrids. \"HSE06, relaxed\" is no single point, but has each structure converged again in HSE06. At each charge DFT relaxed starting structures about the site. Where a first round of those gave a form of the wanted sort, with an even number of electrons, a learned potential proposed more. The lowest form of that sort was taken, which needn't be the lowest in the cell. Where hops were searched, it then settled, step by step, into any lower minimum that it reaches with its charge kept, either over less than 0.2 eV or, if that minimum is no hop away, by a way no higher than its lowest hop. The film wasn't annealed about it. Only the ion F⁻ was searched, between the film's atoms or in the place of an O that it pushes out. The first starts lay within about 3.5 Å of the chosen O, and were followed wherever they relaxed to. A formation energy has the Fermi level at the same method's conduction edge, counts F from ½F₂ at rest, and has Kumagai and Oba's correction for a charge's images. The edges are from a 2×2×2 mesh through Γ. Electrons that spread over more than a quarter of the atoms are the band's, and give no value. Atoms' charges and spins, lengths and harmonic wavenumbers are r²SCAN's, the last with all but the defect's own atoms held. A free energy adds the ideal gases, those atoms' modes and an O₂'s spin states, less the chosen O's three modes for each O of the film that those atoms include or replace, and no other change in the film's vibrations or edges. To see whether the glass itself had relaxed, each of r²SCAN's forms was undone and relaxed, which can miss a gain. A form one hop away wasn't, and may include one. It's the end of a hop that was recorded, and others may end lower. In, Ga and Zn count as bonded to O, F or N within 2.65, 2.35 and 2.5 Å, and to Cl within 0.35 more. Two anions are bonded within 2.1 Å, or 2.3 with Cl. A metal's count of O leaves out an added O₂. Its bond to O is broken or made if it passes that length by 0.15 Å on both sides. Coordinates are in Å from the middle of the defect's anions, or from the O that has most of a lone hole, as are a form's distances to the chosen site and to other forms. The film's change leaves out any atom that is added or taken out, with its bonds.", "film's_making": "The film is modelled by 7 cubic, periodic and stoichiometric cells of 150 atoms, with no surface and no hydrogen of their own. A learned potential cooled each from a melt, at 30 K/ps from 1,900 to 700 K, at no pressure. Most compositions were cooled more slowly, but those like this one then tend to crystallise. 1 more of this film's cells was dropped for beginning to crystallise. r²SCAN relaxed the cells to zero pressure, though a cube keeps a shear stress of about 1 GPa, and aged them: it put a vacancy (neutral, and +2) or a proton at each O, or a hydride beside each metal atom, relaxed, undid that and relaxed again, and kept any form that was over 0.04 eV lower with no O–O or metal–metal bond. A wider search can still find lower ones. A sputtered or ALD film isn't made so, and its structure may differ.", "known_errors": "At 30 sites of ten such defects in three compositions, r²SCAN's search was repeated with up to twice the starts and other random shakes. Of their 55 forms, 51 kept their energy within 0.05 eV. The other four differed by 0.3 to 0.5 eV (20 to 35% of r²SCAN's mean gap), two each way, so a search can miss a lower form. In cells four times as large, relaxed again in r²SCAN at the lower cutoff and with no new search, 55 formation energies moved by 0.13 eV, and 39 levels by 0.12 (root mean squares; both about 9% of that gap). Those of charged added O, of two holes and of two trapped electrons moved by up to 0.5. At the same structures, 16 r²SCAN levels differed in VASP by 0.04 eV, and 47 formation energies by 0.08 (root mean squares; 3 and 6% of that gap).", "lab_check": "No energy or level of this defect in an amorphous film was compared with a measurement, so those and their trends with composition are unchecked. In crystals, the enthalpies of making ZnF₂ and GaF₃ from their metals' oxides and F₂, with O₂ given off, were compared with measured ones, at 298 K and with r²SCAN's harmonic modes. HSE06's were 2.5% off (0.05 eV for each F; a root mean square), within our bar of 0.2 eV, r²SCAN's and DD-PBE0's 3%, and HISS's 6%. HSE06's gap of amorphous InGaZnO₄ is 21% under measured ones, and DD-PBE0's and HISS's are 8 to 9% over.", "cell": {"atoms": "Ga12 Zn60 O78", "side_Å": 12.43, "film's_density_g/cm³": 5.27}, "site": "cell 1, site 86, an O that was chosen at random, apart from its cell's others", "cell's_gap_eV": {"r²SCAN": 1.38, "HSE06": 2.58, "DD-PBE0": 3.65, "HISS": 3.5, "HSE06, relaxed": 2.58}, "calculated_static_permittivity_in_the_correction": 11.1, "charges": [{"charge": "−1", "starting_structures": "45", "it_is": "a fluoride ion", "its_anions": [{"atom": "F", "its_metals_(and_how_many_O_each_has)": "Ga at 1.89 Å (3 O), Zn at 2.01 Å (4 O)", "Bader_charge_e": -0.8}], "from_the_chosen_site_Å": 4.38, "film's_change": {"furthest_move": "O by 0.68 Å", "move_over_0.5_Å": "1 O", "bonds_made": "1 Zn–O"}, "atoms_within_3.5_Å_xyz": "F 0.00 0.00 0.00; Ga -1.24 -0.18 -1.41; Zn 1.81 -0.26 -0.83; O -0.39 1.49 2.08; Zn -0.94 2.40 0.37; O 0.08 -0.88 -2.48; O -1.62 1.62 -1.47; O -2.51 -1.04 -0.51; O 2.60 0.90 0.49; Zn -0.83 -0.30 2.69; O 2.29 -1.78 0.24; O -0.95 -2.05 1.84; Zn 1.67 1.32 2.12; Zn 0.87 -2.64 1.15; O 0.70 3.38 0.01", "its_own_atoms'_wavenumbers_cm⁻¹": [455, 341, 167], "formation_energy_eV": {"r²SCAN": -3.5, "HSE06": -3.57, "DD-PBE0": -4.1, "HISS": -4.21, "HSE06, relaxed": -3.58}, "of_which_the_images'_correction_in_r²SCAN_eV": 0.14, "to_add_for_a_free_energy_eV": {"against": "1 bar of F₂", "100 °C": 0.33, "250 °C": 0.46}}], "note_on_the_runs": "A run of rough relaxations has up to four, with the time of all and the steps of the longest.", "run_times": ["rough r²SCAN relaxations of a search, in our DFT code, 13 runs (150 to 151 atoms): 67 to 800 s each on 4 vCPUs (AMD EPYC, Intel Xeon).", "relaxations with a learned potential, and not DFT (151 atoms): 5 s on one shared H100.", "r²SCAN relaxation and single point, in our DFT code, 2 runs (150 to 151 atoms): 158 to 200 s each on 8 vCPUs (AMD EPYC).", "single points in HSE06, DD-PBE0, HISS, with the search for lower states, in our DFT code (151 atoms): 39 s on one H100.", "HSE06 relaxation and single point, in our DFT code (151 atoms): 24 s on one H100.", "r²SCAN force constants by finite differences, in our DFT code, 2 runs (150 to 151 atoms): 187 to 323 s each on 8 vCPUs (AMD EPYC, Intel Xeon).", "the molecule F₂ in each method, with its modes, in our DFT code (2 atoms): 238 s on 8 vCPUs (AMD EPYC 9755).", "rough r²SCAN relaxations of a search, in our DFT code (150 atoms): 29 s on 8 vCPUs (AMD EPYC).", "single points in HSE06, DD-PBE0, HISS, with the search for lower states, in our DFT code (150 atoms): 35 s on one H200.", "HSE06 relaxation and single point, in our DFT code (150 atoms): 19 s on one H200.", "single points in r²SCAN, HSE06, DD-PBE0, HISS, with the search for lower states, in our DFT code (150 atoms): 97 s on one H200.", "single points in HSE06, with the search for lower states, in our DFT code (150 atoms): 37 s on one H200."]}